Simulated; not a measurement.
{"formula": "Fe17O18", "space_group": "P-1", "property": "relaxed structure and formation energy", "method": {"name": "r²SCAN+U (U = 2.5 eV on Fe)", "program": "dft", "known_error": "On oxides and halides with a U in our tests, it missed measured formation enthalpies by 0.03 eV per atom and volumes by 1% on average. Its competing phases and elements may have used any of our builds. Put on one zero, their energies agreed within 0.13 meV per atom in nine of ten, but about one magnetic run in fifty ended in another state."}, "notes": ["DFT took every step of the relaxation. No distortion of lower symmetry was looked for, except any that an order of spins or orbitals brings, so the crystal may be unstable against one.", "The hull is built from a list of measured and predicted phases of these elements, in the same method. Most of those were relaxed by a learned potential and then loosely by DFT, which in a few left the potential's cell as it was.", "The energies of the metals with a U, and of O₂, F₂ and Cl₂, each have a shift that is fitted to measured formation enthalpies.", "A label such as Fe1 counts that element's sites, in the structure's order.", "The formation energy is relative to Fe's fitted energy and O₂'s fitted energy.", "Our list of phases has no other structure of this formula, so none was compared.", "The relaxed crystal is itself among the listed phases, one from the Materials Project.", "In our tests on oxides, the gap in r²SCAN with a U missed measured ones by 0.5 eV on average, and was about as often too wide as too narrow.", "r²SCAN+U can choose the wrong magnetic order, or give one to a crystal that really has none."], "caution": "Some of these results are doubtful; see the notes after them.", "structure": {"cell": {"a": 6.785, "b": 8.057, "c": 8.14, "alpha": 110.88, "beta": 95.08, "gamma": 114.78}, "sites": [["Fe", "1a", 0, 0, 0], ["Fe", "2i", 0.0214, 0.3376, 0.336], ["Fe", "2i", 0.1691, 0.7287, 0.0562], ["Fe", "2i", 0.1808, 0.3973, 0.7178], ["Fe", "2i", 0.1785, 0.0604, 0.3962], ["Fe", "2i", 0.3317, 0.1078, 0.7823], ["Fe", "2i", 0.3343, 0.4488, 0.1171], ["Fe", "2i", 0.3365, 0.7698, 0.4476], ["Fe", "2i", 0.4984, 0.8208, 0.8255], ["O", "2i", 0.0688, 0.8533, 0.5094], ["O", "2i", 0.0878, 0.5505, 0.1999], ["O", "2i", 0.1061, 0.2118, 0.865], ["O", "2i", 0.2271, 0.2209, 0.2378], ["O", "2i", 0.2231, 0.5805, 0.5972], ["O", "2i", 0.2545, 0.907, 0.9201], ["O", "2i", 0.4036, 0.6273, 0.9602], ["O", "2i", 0.4132, 0.311, 0.6561], ["O", "2i", 0.4406, 0.9838, 0.3132]], "relaxed_in": "r²SCAN+U (U = 2.5 eV on Fe)", "before_relaxation": {"source": "a calculated one from the Materials Project", "space_group": "P-1", "cell": {"a": 6.834, "b": 8.182, "c": 8.231, "alpha": 110.93, "beta": 94.52, "gamma": 114.24}, "sites": [["Fe", "1a", 0, 0, 0], ["Fe", "2i", 0.0173, 0.339, 0.3361], ["Fe", "2i", 0.1709, 0.7259, 0.0553], ["Fe", "2i", 0.1744, 0.3947, 0.718], ["Fe", "2i", 0.1753, 0.0626, 0.3937], ["Fe", "2i", 0.3325, 0.1073, 0.7827], ["Fe", "2i", 0.3328, 0.4465, 0.1165], ["Fe", "2i", 0.3428, 0.7714, 0.447], ["Fe", "2i", 0.4979, 0.824, 0.8267], ["O", "2i", 0.0772, 0.8504, 0.5067], ["O", "2i", 0.0776, 0.5383, 0.1941], ["O", "2i", 0.1003, 0.2095, 0.8588], ["O", "2i", 0.2262, 0.2242, 0.2353], ["O", "2i", 0.227, 0.5792, 0.5978], ["O", "2i", 0.2548, 0.9111, 0.919], ["O", "2i", 0.403, 0.6219, 0.9561], ["O", "2i", 0.4123, 0.3061, 0.6528], ["O", "2i", 0.4252, 0.9735, 0.3055]]}}, "values": {"formation_energy_eV_per_atom": -1.453, "energy_above_hull_meV_per_atom": 32, "band_gap_eV": 1.42, "density_g_per_cm3": 5.67, "volume_Å3_per_atom": 10.35, "magnetic_order": "antiferromagnetic", "kind_of_order_is_decided_in_this_method": false, "net_moment_μB_per_formula_unit": 0.0, "dimensions_of_bonding": 3, "is_polar": false, "nearest_neighbours_Å": {"Fe–O": 1.99}, "neighbours": {"Fe1, Fe2, Fe3, Fe5, Fe6, Fe7 and Fe8": "6 O at 2.00 to 2.34 Å [FeO₆ octahedron, uneven bonds, angles 83 to 105°]", "Fe4": "6 O at 1.99 to 2.16 Å [FeO₆ octahedron, angles 84 to 102°]", "Fe9": "6 O at 2.10 to 2.23 Å [FeO₆ octahedron, angles 85 to 103°]", "O1, O2, O3, O6 and O9": "6 Fe at 2.04 to 2.34 Å", "O4, O5 and O8": "5 Fe at 1.99 to 2.27 Å", "O7": "6 Fe at 2.03 to 2.26 Å"}, "shortest_distances_of_other_pairs_Å": {"Fe–Fe": 2.9}, "lowest_mixture_of_other_formulas": [{"formula": "Fe3O4", "space_group": "Imma", "share_of_atoms": 0.9, "formation_energy_eV_per_atom": -1.65, "structure_is_from": "the Materials Project"}, {"formula": "Fe", "share_of_atoms": 0.1}], "energy_above_that_mixture_meV_per_atom": 32, "lower_form_from_a_second_start": {"space_group": "P-1", "cell": {"a": 6.868, "b": 8.102, "c": 8.122, "alpha": 111.22, "beta": 95.26, "gamma": 115.31}, "sites": [["Fe", "1a", 0, 0, 0], ["Fe", "2i", 0.0146, 0.3369, 0.3378], ["Fe", "2i", 0.1734, 0.7277, 0.0565], ["Fe", "2i", 0.1682, 0.388, 0.7186], ["Fe", "2i", 0.1808, 0.0713, 0.3944], ["Fe", "2i", 0.3285, 0.1038, 0.7824], ["Fe", "2i", 0.3344, 0.4444, 0.1176], ["Fe", "2i", 0.3357, 0.7741, 0.4466], ["Fe", "2i", 0.5008, 0.8273, 0.8257], ["O", "2i", 0.073, 0.8574, 0.5102], ["O", "2i", 0.0888, 0.5446, 0.2079], ["O", "2i", 0.0835, 0.2185, 0.8722], ["O", "2i", 0.2202, 0.2295, 0.2424], ["O", "2i", 0.2297, 0.5857, 0.6066], ["O", "2i", 0.264, 0.9353, 0.9234], ["O", "2i", 0.3948, 0.6292, 0.9632], ["O", "2i", 0.4025, 0.3027, 0.6684], ["O", "2i", 0.4282, 0.986, 0.3177]]}}, "notes_on_the_results": {"notes": ["A second start reached a lower form with another magnetic state, so the kind of order isn't decided.", "Through its 6 O, each Fe shares edges with 11 to 12 Fe, and corners with 4 to 6 Fe (Fe–O–Fe 164 to 176°).", "Started from a learned potential's guess instead, DFT relaxes the crystal into another form, with space group P-1 and 10.41 Å³ per atom, which is 6 meV per atom lower, and which the energy above the hull doesn't count. That form is ferrimagnetic, with moments of up to 3.94 μB within atomic spheres.", "Neighbours in that form: Fe1, Fe2, Fe5 and Fe9 have 6 O at 2.01 to 2.33 Å [FeO₆ octahedron, uneven bonds, angles 82 to 104°]. Fe3, Fe6, Fe7 and Fe8 have 6 O at 2.02 to 2.31 Å [FeO₆ octahedron, uneven bonds, angles 82 to 102°]. Fe4 has 6 O at 2.02 to 2.13 Å [FeO₆ octahedron, angles 85 to 102°]. O1, O2, O3, O6 and O7 have 6 Fe at 2.02 to 2.33 Å. O4, O5 and O8 have 5 Fe at 2.01 to 2.31 Å. O9 has 6 Fe at 2.03 to 2.22 Å. The shortest Fe–Fe distance is 2.96 Å.", "The other values and the later notes are of the crystal, and not of that form.", "The lowest calculated mixture of competing phases rests on the fitted energy of Fe, with which that metal's compounds are usually off by 0.1 eV for each of its atoms, and seldom by over 0.3. Alloys and other metal-rich compounds of Fe are left out in r²SCAN+U, and one of them might lower the mixture.", "Occupations of the d shells' natural orbitals, out of 1 for each spin, with U = 2.5 eV on Fe: Fe1, majority 1.00 × 2, 0.99 × 2, 0.98 and minority 0.98, 0.16, 0.08, 0.05 × 2; Fe2, majority 1.00 × 2, 0.99 × 3 and minority 0.98, 0.15, 0.09, 0.04 × 2; Fe3, majority 1.00 × 3, 0.99 × 2 and minority 0.98, 0.15, 0.08, 0.05 × 2; Fe4, majority 1.00 × 3, 0.99 × 2 and minority 0.27 × 2, 0.13, 0.09 × 2. Other sites are left out.", "The electrons with a U may settle in several states, and this is the lowest that a search found in this cell.", "Whether the band gap is direct is left open, since the calculated cell, of 70 atoms, is nearly 36 copies of a smaller one, whose bands it folds together."]}, "run_times": {"relaxation_and_ground_state": ["The learned potential PET-OMat, first guess at the structure, which DFT may not use (35 atoms): 12 s on 4 vCPUs (Intel Xeon).", "r²SCAN+U single point, 5 runs (35 atoms, 36 k-points, spin-polarised): 2.2 to 3.0 min each on 4 vCPUs, summing to 13 min.", "r²SCAN+U single point, 125 runs: from 14 s (35 atoms, 36 k-points, light settings) to 2.5 min (70 atoms, 60 k-points, spin-polarised) on 16 vCPUs (AMD EPYC), summing to 97 min.", "r²SCAN+U single point, 2 runs (35 atoms, 120 k-points, spin-polarised): 6 s each on one H100 GPU.", "r²SCAN+U search for the lowest filling of the orbitals, 3 runs (spin-polarised, light settings): from 1.9 min (70 atoms, 6 k-points) to 5.3 min (35 atoms, 8 k-points) on 16 vCPUs (AMD EPYC), summing to 10 min.", "r²SCAN+U search for the lowest filling of the orbitals (35 atoms, 8 k-points, spin-polarised, light settings): 1.8 min on 4 vCPUs (AMD EPYC).", "r²SCAN+U relaxation, 2 runs (35 atoms, spin-polarised, 7 steps): 6 s (3×3×3 k-mesh) and 7 s (36 k-points) on one H100 GPU.", "r²SCAN+U relaxation, 4 runs (spin-polarised): from 37 s (35 atoms, 36 k-points, 3 steps) to 2.5 min (70 atoms, 18 k-points, 8 steps) on 16 vCPUs, summing to 6.0 min.", "r²SCAN+U single point with band energies, 2 runs (70 atoms, 60 k-points, spin-polarised): 3.3 min (bands at 45 k-points) and 7.2 min (bands at 95 k-points) on 16 vCPUs (AMD EPYC).", "Together these used 34 vCPU-hours and 24 s of an H100."]}}